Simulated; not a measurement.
{"formula": "Ba9Ta2(N3)N9", "space_group": "P-1", "property": "band gap", "method": {"name": "HSE06, without phonons or spin–orbit coupling, but for the values that name the coupling", "program": "dft", "known_error": "In our tests on 150 semiconductors to which it gave 1 to 4 eV, HSE06 missed the measured gap by 0.3 eV on average, and was up to about 1 eV too narrow in ionic ones."}, "notes": ["HSE06's band edges were sought on its k-mesh, at points where the ground state's bands lie at or near their edges, and where its own levels pointed to a narrower gap. So a place that symmetry doesn't fix is usually taken from those bands, and is only rough.", "The change that spin–orbit coupling makes to the gap is from HSE06 made self-consistent with it.", "Coordinates of k are in the reciprocal axes of the conventional cell.", "The remaining notes are on the crystal's structure and ground state.", "r²SCAN makes azides too stable beside N₂. So an azide can seem stable though the real one would release energy by giving off N₂."], "structure": {"cell": {"a": 8.075, "b": 9.689, "c": 12.735, "alpha": 76.99, "beta": 85.94, "gamma": 88.34}, "sites": [["Ba", "2i", 0.0118, 0.1652, 0.0863], ["Ba", "2i", 0.031, 0.8775, 0.3741], ["Ba", "2i", 0.0438, 0.5752, 0.2358], ["Ba", "2i", 0.2329, 0.8007, 0.6499], ["Ba", "2i", 0.2446, 0.4813, 0.4991], ["Ba", "2i", 0.3274, 0.9105, 0.1209], ["Ba", "2i", 0.4765, 0.2449, 0.1249], ["Ba", "2i", 0.4878, 0.4374, 0.7653], ["Ba", "2i", 0.4916, 0.1196, 0.6097], ["Ta", "2i", 0.2285, 0.1389, 0.84], ["Ta", "2i", 0.2375, 0.197, 0.3783], ["N", "2i", 0.0056, 0.8635, 0.116], ["N", "2i", 0.0491, 0.3227, 0.4084], ["N", "2i", 0.1787, 0.5739, 0.8868], ["N", "2i", 0.2281, 0.1216, 0.2469], ["N", "2i", 0.2319, 0.5524, 0.9728], ["N", "2i", 0.2368, 0.0305, 0.497], ["N", "2i", 0.2521, 0.2936, 0.7111], ["N", "2i", 0.2856, 0.69, 0.324], ["N", "2i", 0.2901, 0.535, 0.0572], ["N", "2i", 0.2927, 0.9559, 0.8038], ["N", "2i", 0.3569, 0.177, 0.9555], ["N", "2i", 0.4447, 0.2985, 0.378]], "relaxed_in": "r²SCAN", "starting_structure": "a calculated one from the Alexandria database"}, "values": {"band_gap_eV": 2.21, "gap_type": "indirect, but nearly direct", "valence_top_at": "near k = (0.13, 0.28, 0.43)", "conduction_bottom_at": "Γ", "least_direct_gap_eV": 2.23, "least_direct_gap_at": "near k = (0.07, 0.29, 0.33)", "band_gap_with_spin_orbit_eV": 2.2, "least_direct_gap_with_spin_orbit_eV": 2.22}, "ground_state": {"method": "r²SCAN", "program": "dft", "energy_above_hull_meV_per_atom": 44, "band_gap_eV": 1.53, "band_gap_with_spin_orbit_eV": 1.52, "magnetic_order": "none"}, "notes_on_the_results": {"notes": ["At their nearest, the two edges' k-points lie 0.27 Å⁻¹ apart."]}, "run_times": {"this_property": ["HSE06 single point with band energies, 2 runs (46 atoms, 6 k-points): 58 s (bands at 2 k-points) and 94 s (bands at 9 k-points) on 32 vCPUs (Intel Xeon).", "HSE06+SOC single point with band energies (46 atoms, 6 k-points, bands at 2 k-points): 7.5 min on 32 vCPUs (Intel Xeon).", "Together these used 5.4 vCPU-hours."]}}